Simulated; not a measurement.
{"formula": "YBiRu2O7", "space_group": "Imma", "property": "refractive index and optical absorption", "method": {"name": "r²SCAN by independent particles, moved to HSE06's gap, without excitons, local fields, phonons or spin–orbit coupling", "program": "dft", "known_error": "In our test on PbTe, whose gap spin–orbit coupling nearly closes, this method falsely made it a solar cell of 28% efficiency."}, "notes": ["Spin–orbit coupling, which is left out, may change the gap and this spectrum.", "The onsets share the error of HSE06's gap. In our one test on a magnet of a 4d or 5d metal HSE06's gap was about 2 eV wider than the measured one, and in 44 magnetic insulators of 3d metals it missed by 0.7 eV on average.", "The remaining notes are on the crystal's structure and ground state.", "The ground state's band edges weren't searched for again with spin–orbit coupling, so its gap with that may be too wide. The ground state's two gaps alone don't show whether spin–orbit coupling has inverted the bands.", "The magnetic orders were compared without spin–orbit coupling, which is strong on Ru, and can change which is lowest.", "r²SCAN can choose the wrong magnetic order, or give one to a crystal that really has none."], "caution": "Some of these results are doubtful; see the notes after them.", "values": {"refractive_index_at_long_wavelengths": 3.21, "electronic_permittivity": 10.3, "refractive_index_at_589_nm": 2.39, "refractive_index_at_589_nm_by_polarisation": {"along a": 2.12, "along b": 2.65, "along c": 2.39}, "birefringence_at_long_wavelengths": 0.264, "birefringence_at_589_nm": 0.531, "abbe_number": null, "onset_of_direct_absorption_at_1_per_μm_eV": 1.56, "onset_above_band_gap_eV": 0.15, "onset_of_direct_absorption_at_10_per_μm_eV": 1.58, "direct_absorption_at_589_nm_per_μm": 33, "efficiency_of_an_ideal_solar_cell_0.5_μm_thick_by_direct_absorption_percent": 27.5}, "structure": {"cell": {"a": 7.214, "b": 7.27, "c": 10.26}, "sites": [["Y", "4a", 0, 0, 0], ["Bi", "4c", 0.25, 0.25, 0.25], ["Ru", "4b", 0, 0, 0.5], ["Ru", "4d", 0.25, 0.25, 0.75], ["O", "4e", 0, 0.25, 0.1168], ["O", "4e", 0, 0.25, 0.4214], ["O", "4e", 0, 0.25, 0.8336], ["O", "16j", 0.2101, 0.0437, 0.6234]], "relaxed_in": "r²SCAN", "starting_structure": "a calculated one from the Materials Project"}, "ground_state": {"method": "r²SCAN", "program": "dft", "energy_above_hull_meV_per_atom": 7, "magnetic_order": "antiferromagnetic"}, "notes_on_the_results": {"notes": ["Spin–orbit coupling takes much of r²SCAN's gap, so this spectrum, which lacks it, may be far from the real one.", "Every transition is moved up by 1.30 eV, which makes the least direct gap 1.56 eV, as in HSE06. The band gap in HSE06 is 1.42 eV, and without phonons nothing is absorbed between the two.", "The transition across r²SCAN's least direct gap is weak: its Kane energy 2|p|²/m is 0.03 eV, as a mean over polarisations (0.00 along a, 0.05 along b and 0.03 along c). No transition at that point up to 3.0 eV higher has a mean Kane energy of 1 eV. But absorption is strong just above that gap, so the transition across the least direct gap doesn't describe the edge.", "The polarisations' onsets lie close together: their spread, from where one reaches 1 per μm to where all do, is 0.02 eV.", "Up to 9 eV, the mean ε₂, smoothed, has peaks of 15 at 1.8 eV, 6.1 at 5.2 eV and 7.3 at 7.2 eV.", "Light of 589 nm lies above the direct gap, so the index there is the real part of a complex one, which we haven't tested and which can change fast with the wavelength. The mean index doesn't rise from 656 nm to 486, where it is 2.95 and 2.75, so it has no Abbe number.", "Sunlight (AM1.5G) offers 32.2 mA/cm² above the band gap of 1.42 eV, of which a film 500 nm thick on a mirror, with no reflection at its front, absorbs 26.8 by direct transitions. With only the radiative loss of a perfect absorber with that gap, a film's efficiency would be 27.5%. That is as uncertain as the absorption near the edge.", "The shift exceeds the gap that it corrects, so the strength of the absorption near the edge is uncertain. Where that absorption is strong, the index is uncertain too, even at long wavelengths. In a magnet one shift for all transitions is crude, and those within an ion's own shell, which colour many such crystals, are missing. Its magnetic order, with its orbitals, has less symmetry than the given structure, and so adds to any difference between polarisations. Domains, or warmth, would average that part out. With Bi, spin–orbit coupling could lower the edge by anything from almost nothing to about 1.2 eV, depending on which states form it. If p, d or f levels of Bi form a band edge, spin–orbit coupling mixes them, which can brighten a weak or forbidden transition, though not one that parity forbids.", "HSE06 can hold up moments and open a false gap in a compound of a 4d or 5d metal that is really a metal, as many ruthenates and molybdates are.", "The remaining notes are on the crystal's structure and ground state.", "One compound that might be among its lowest competing phases, Bi₁₅Ru₁₆O₅₅ (from the Materials Project, space group Cm, with 172 atoms in its primitive cell), went uncalculated, so the energy above the hull may be too low.", "In its magnetic order, a distortion shifts atoms by up to 0.09 Å, which is averaged out in the structure that is given.", "Without a U, the gap in r²SCAN of a compound with moments on an open d shell can be several times too narrow."]}, "run_times": {"this_property": ["HSE06 single point with band energies (44 atoms, 18 k-points, bands at 9 k-points, spin-polarised): 3.9 min on 32 vCPUs (AMD EPYC).", "r²SCAN single point with independent-particle optics, 2 runs (44 atoms, 192 k-points, spin-polarised): 8.1 min (1 k-point for the optics, 110 empty bands) and 1.7 h (181 empty bands) on 16 vCPUs (AMD EPYC).", "Together these used 32 vCPU-hours."]}}